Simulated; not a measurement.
{"formula": "Al2CO", "space_group": "R-3m", "property": "effective masses", "method": {"name": "r²SCAN without spin–orbit coupling or phonons, as the bare bands' conductivity masses, averaged over each edge's carriers at 300 K", "program": "The DFT code and BoltzTraP2 26.3.1", "known_error": "In our tests against HSE06 with spin–orbit coupling, r²SCAN's mean masses were 8% off for the electrons of 12 semiconductors and 13% off for the holes of nine, which were mostly too light."}, "notes": ["A carrier's mass is the harmonic mean over directions.", "The distance to the next band is the least at one k-point, among the states within 0.1 eV of the edge.", "Values are capped at 50 mₑ. A heavier mass is only rough, and the interpolation's noise can make it far too light.", "The remaining notes are on the crystal's structure and ground state.", "The gap in r²SCAN is typically 20 to 30% too narrow, by our tests."], "structure": {"cell": {"a": 3.063, "c": 29.256}, "sites": [["Al", "3a", 0, 0, 0], ["Al", "3b", 0, 0, 0.5], ["Al", "6c", 0, 0, 0.2374], ["C", "6c", 0, 0, 0.1225], ["O", "6c", 0, 0, 0.3019]], "relaxed_in": "r²SCAN", "starting_structure": "a calculated one from the Alexandria database"}, "values": {"electron_mass_mₑ": 0.32, "electron_masses_by_direction_mₑ": {"in the ab plane": 0.4, "along c": 0.22}, "electron_density_of_states_mass_mₑ": 0.32, "effective_density_of_conduction_states_at_300_K_per_cm3": 4.6e+18, "conduction_bottom_at": "Γ", "distance_to_the_next_conduction_band_eV": 2.17, "hole_mass_mₑ": 1.1, "hole_masses_by_direction_mₑ": {"in the ab plane": 0.72, "along c": "over 50"}, "hole_density_of_states_mass_mₑ": 3.4, "effective_density_of_valence_states_at_300_K_per_cm3": 1.6e+20, "valence_top_at": "Γ", "distance_to_the_next_valence_band_eV": 0.0}, "ground_state": {"method": "r²SCAN", "program": "dft", "energy_above_hull_meV_per_atom": 85, "magnetic_order": "none"}, "notes_on_the_results": {"notes": ["Holes, whose edge lies at Γ: 0.72 mₑ in the ab plane and 2400 along c, with a harmonic mean of 1.08. Their density-of-states mass, with all bands and valleys, is 3.37 mₑ. Two bands meet at the edge."]}, "run_times": {"this_property": ["r²SCAN single point with band energies, 7 runs (8 atoms, 128 k-points): from 4 s (bands at 1 k-point) to 8 s (bands at 320 k-points) on 4 vCPUs (AMD EPYC), summing to 44 s.", "BoltzTraP2, band interpolation and Boltzmann transport (8 atoms, 5 bands, 447 irreducible k-points): 47 s on 4 vCPUs (AMD EPYC).", "Together these used 6.1 vCPU-minutes."]}}